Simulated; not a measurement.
{"formula": "Ba7Ca2Mn3Cr2O20", "space_group": "C2/m", "property": "surface energy and band edges", "of": {"face": "(2 0 -1)", "terminations": ["Ca, with BaO2 at 0.30 Å beneath it as cut", "Ba, with Ca at 0.38 Å beneath it as cut"]}, "method": {"name": "r²SCAN+U (U = 1.7 eV on Mn and 1 eV on Cr) on a slab", "program": "dft"}, "notes": ["The slab's two sides differ, so its energy and stress are their means, and any pair of numbers is in the order of the terminations.", "In the slab, the orbitals that have a U started from the crystal's own filling. The free atoms were slightly shaken. The outer ions' other fillings weren't searched, and one may lie lower.", "The slab is bare and stoichiometric. A learned potential (PET-OMat) chose its cut and starting positions, from which r²SCAN+U relaxed it, with its middle held.", "The remaining notes are on the crystal's structure and ground state.", "In our tests on oxides, the gap in r²SCAN with a U missed measured ones by 0.5 eV on average, and was about as often too wide as too narrow.", "r²SCAN+U can choose the wrong magnetic order, or give one to a crystal that really has none.", "With a U, an order of the d orbitals can distort a crystal far more than it really does."], "caution": "Some of these results are doubtful; see the notes after them.", "structure": {"cell": {"a": 10.091, "b": 5.83, "c": 17.488, "beta": 101.14}, "sites": [["Ba", "2a", 0, 0, 0], ["Ba", "4i", 0.1456, 0, 0.437], ["Ba", "4i", 0.2271, 0, 0.6801], ["Ba", "4i", 0.388, 0, 0.1652], ["Ca", "4i", 0.0739, 0, 0.2235], ["Mn", "2d", 0, 0.5, 0.5], ["Mn", "4i", 0.4508, 0, 0.3529], ["Cr", "4i", 0.303, 0, 0.909], ["O", "4i", 0.1317, 0, 0.8743], ["O", "4i", 0.278, 0, 0.293], ["O", "4i", 0.3289, 0, 0.0059], ["O", "4i", 0.3769, 0, 0.5698], ["O", "8j", 0.0072, 0.2708, 0.293], ["O", "8j", 0.0966, 0.2804, 0.5698], ["O", "8j", 0.1289, 0.2649, 0.1271]], "relaxed_in": "r²SCAN+U (U = 1.7 eV on Mn and 1 eV on Cr)", "starting_structure": "a calculated one from the Materials Project", "slab": {"atoms": 136, "thickness_A": 20.1, "surface_cell": {"a": 5.83, "b": 17.48, "gamma": 99.6}}}, "values": {"mean_surface_energy_J_per_m2": null, "ionisation_energy_eV": null, "electron_affinity_eV": null}, "ground_state": {"method": "r²SCAN+U", "program": "dft", "energy_above_hull_meV_per_atom": 0, "magnetic_order": "antiferromagnetic"}, "notes_on_the_results": {"notes": ["Those differ slightly, which adds to the error of any difference between the runs, and can by itself fail a check.", "The slab, or the cell that it's set against, may not have kept the crystal's state of spins and orbitals. So its figures are unreliable, and none is given as a value.", "The cut breaks 21.9 Ba–O (2.67 to 3.30 Å) and 6.0 Ca–O (2.18 to 2.43 Å) bonds per nm², besides 2.0 Ba–O (3.40 Å) contacts, for the two new faces together.", "The remaining notes are on the crystal's structure and ground state.", "The crystal's relaxation began in space group R-3m with 34 atoms in the primitive cell, and didn't keep that symmetry."], "on_the_method": {"known_error": "None applies, since it gives no value."}}, "run_times": {"this_property": ["The learned potential PET-OMat, first guess at the structure, which DFT may not use (68 atoms): 13 s on 4 vCPUs (AMD EPYC).", "The learned potential PET-OMat, screening and relaxations of candidate slabs, 6 runs: from 8 s (at most 96 atoms) to 5.3 min (at most 200 atoms, 4 faces) on 16 vCPUs, summing to 16 min.", "r²SCAN+U relaxation in a fixed cell, 7 runs (spin-polarised): from 14 min (68 atoms, 12 k-points, cell with vacuum, 8 steps) to 34 min (136 atoms, 8 k-points, cell with vacuum, 9 steps) on 16 vCPUs (Intel Xeon), summing to 2.5 h.", "r²SCAN+U relaxation in a fixed cell (204 atoms, 8 k-points, spin-polarised, cell with vacuum, 15 steps): 42 min on 32 vCPUs (Intel Xeon).", "r²SCAN+U single point, 12 runs (spin-polarised): from 78 s (68 atoms, 6 k-points, cell with vacuum) to 70 min (204 atoms, 10 k-points, cell with vacuum) on 16 vCPUs, summing to 2.8 h.", "r²SCAN+U single point, 4 runs (204 atoms, spin-polarised, cell with vacuum): from 35 min (10 k-points) to 95 min (40 k-points) on 32 vCPUs, summing to 4.4 h.", "r²SCAN+U single point with band energies, 4 runs (spin-polarised): from 39 s (68 atoms, 10 k-points, bands at 1 k-point) to 22 min (204 atoms, 10 k-points, bands at 14 k-points, cell with vacuum) on 16 vCPUs, summing to 41 min.", "HSE06 single point with band energies (68 atoms, 6 k-points, bands at 1 k-point, spin-polarised): 97 s on 32 vCPUs (AMD EPYC).", "HSE06 single point, with its SCF unconverged (68 atoms, 6 k-points, spin-polarised, cell with vacuum): 16 min on 32 vCPUs (Intel Xeon).", "HSE06 single point (68 atoms, 6 k-points, spin-polarised, cell with vacuum): 81 min on 32 vCPUs (Intel Xeon).", "r²SCAN+U single point, with its SCF unconverged, 2 runs (204 atoms, 10 k-points, spin-polarised, cell with vacuum): 3.7 to 6.1 h each on 32 vCPUs (Intel Xeon).", "r²SCAN+U single point, out of memory, 3 runs (204 atoms, spin-polarised, cell with vacuum): from 28 s (30 k-points) to 47 s (10 k-points) on 32 vCPUs (Intel Xeon), summing to 1.9 min.", "r²SCAN+U single point, 2 runs (204 atoms, 10 k-points, spin-polarised, cell with vacuum): 96 min to 3.3 h each on 32 vCPUs (Intel Xeon).", "Together these used 786 vCPU-hours.", "These runs were for 5 cuts of its faces together."]}}